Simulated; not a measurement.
{"step": "C2H6* → C2H5* + H*", "face": "RuAl(100)", "about": "Part of a network of reactions for the thermal atomic layer deposition of RuAl on itself. The slab was cut from the crystal at rev-vdW-DF2's lattice (a = 2.993 Å), and is 8.8 Å thick, with its lowest 57% of atoms held and Al outermost. In rev-vdW-DF2 it had the lowest surface energy of 8 endings of 5 low-index faces that aren't polar, each in its smallest cell, at chemical potentials midway between those of the film's equilibria with its two neighbouring solids. In rev-vdW-DF2's tests of this slab with Cl, CO and an adatom, a finer k-mesh than the energies' moved an energy of adsorption by up to 0.02 eV (0.9%), a wider cell (where the site was the same) by 0.02 eV (0.9%), and more held layers by 0.02 eV (1.2%), where the percentages are of those energies' mean size.", "method": "Plane-wave PAW DFT in our DFT code. rev-vdW-DF2 made the structures and vibrations, from starts that learned potentials proposed, and r²SCAN+rVV10, optB88-vdW and RPBE are single points on those structures. optB88-vdW is close kin to rev-vdW-DF2, so their agreement shows little, and RPBE has no dispersion, so it binds large fragments too weakly. A star marks what is adsorbed. Each fragment is alone in its cell on a clean face, where a film that grows is crowded and rough. Energies are electronic, with no zero-point energy unless they say so. The slab is Al48Ru36, with its lowest 48 atoms held, in a cell of 1.07 nm² by 27.5 Å, with a dipole correction. Its k-mesh is 2×2 shifted for structures and 3×3 for energies, which are extrapolated from a Gaussian smearing of 0.2 eV. Each energy had a search for lower electronic states. rev-vdW-DF2's also tested for a magnet, and the other methods have spin only where it found one. Wavenumbers are with the slab held still, so by the reduced mass the stretch of a bond to one of its atoms is too low, by up to about half where that atom is much the lighter. Reactants and products are each at their lowest found, and apart, from runs that aren't among those timed here. Free molecules and solids were relaxed in rev-vdW-DF2 too, in cells and meshes of their own, and each method has one cutoff for them and the slab. Atoms count as bonded within 1.22 times the sum of their covalent radii plus 0.1 Å, and hollows of different stacking aren't told apart.", "search": "The learned potential PET-MAD began 18 scans and 40 guesses with the bonds half made, and refined the lowest, which it also tried at 24 other places. Another learned potential climbed from 32 copies of the lowest tops. DFT tried 2 of the lowest paths, and a lower one may exist. Moves between sites and conformers are taken to be faster than the step. One calculator jumped between all these structures, which is the likely cause of any warning on its trajectory's energy.", "known_errors": ["Against 15 barriers of small molecules on Ru, Rh, Ir and NiAl, derived from measurements (three are those of functionals that match molecular beams, one of them RPBE), the mean absolute error was 0.41 eV (46% of the mean size) in rev-vdW-DF2, 0.50 (55%) in r²SCAN+rVV10, 0.35 (39%) in optB88-vdW and 0.16 (18%) in RPBE. On average rev-vdW-DF2 put the 7 from the gas 0.56 eV (77%) too low, the 5 splittings on the surface 0.29 eV (31%) too low and the 3 recombinations 0.28 eV (22%) too high. In rev-vdW-DF2, 29 differences between them of over 0.2 eV (0.87 on average) were 58% off, and 86% had the right sign. So rev-vdW-DF2 missed our pass mark (0.2 eV and 25%, with differences under 50% off and 85% right in sign). RPBE met it. Trends between faces are barely tested. No measured case had a halogen, a precursor or a large ligand, or was on Mo or a silicide.", "A random 162 steps were searched again on PET-MAD alone, about three times as hard and from another seed. In rev-vdW-DF2 its top was over 0.1 eV lower (about 14% of a typical barrier) in 24, and that much higher in 11. Only 10 of the lower ones were converged saddles that lead to the products, and those were at most 0.5 eV lower.", "As a test of the program alone, VASP made r²SCAN+rVV10 single points on the same structures for 1099 steps of smaller fragments without spin. Its barriers differed from our DFT code's by a mean 0.004 eV (0.6% of their mean size), and by at most 0.03."], "outcome": "The top is a saddle that was converged on DFT's forces, with a negative curvature along its mode. DFT relaxations from its two sides gave the structures before and after it. Those could stop at 0.05 eV/Å, so either may be a shelf and no true minimum.", "top_above_the_reactants_eV": {"rev-vdW-DF2": 1.4, "r²SCAN+rVV10": 1.44, "optB88-vdW": 1.48, "RPBE": 1.71, "range": "0.31 eV, 21% of their mean size (0.08 eV without RPBE)"}, "top_above_the_free_molecule_eV": {"rev-vdW-DF2": 1.2, "r²SCAN+rVV10": 1.23, "optB88-vdW": 1.23, "RPBE": 1.79, "range": "0.59 eV, 43% of their mean size (0.03 eV without RPBE)", "signs": "agree"}, "reaction_energy_eV": {"rev-vdW-DF2": 0.05, "r²SCAN+rVV10": 0.27, "optB88-vdW": -0.04, "RPBE": 0.2, "range": "0.31 eV, 221% of their mean size (0.31 eV without RPBE)", "signs": "differ"}, "rates": {"about": "By transition-state theory, at kT/h over the highest in free energy of the top and the two sides, with no tunnelling, diffusion or count of equivalent paths. Where two fragments meet, a constant is per site, and is to be multiplied by both coverages. The adsorbate's atoms vibrate harmonically on a rigid slab, with imaginary modes and those under 50 cm⁻¹ raised to that, which understates the entropy of what is loosely bound.", "°C": [200, 300, 400], "forward": {"rev-vdW-DF2_zero_point_change_to_the_top_eV": -0.16, "rev-vdW-DF2_prefactor_over_the_top_at_300_°C_per_s": "6.2e+10", "log10_rate_constant_per_s": {"rev-vdW-DF2": [-2.4, -0.1, 1.5], "r²SCAN+rVV10": [-2.8, -0.4, 1.2], "optB88-vdW": [-3.3, -0.8, 0.9], "RPBE": [-5.6, -2.8, -0.8], "range": [3.2, 2.7, 2.3], "range_without_RPBE": [0.9, 0.7, 0.6]}}, "backward": {"rev-vdW-DF2_zero_point_change_to_the_top_eV": -0.03, "rev-vdW-DF2_prefactor_over_the_top_at_300_°C_per_s": "4.9e+12", "log10_rate_constant_per_s": {"rev-vdW-DF2": [-1.5, 1.0, 2.8], "r²SCAN+rVV10": [0.5, 2.7, 4.2], "optB88-vdW": [-3.3, -0.5, 1.5], "RPBE": [-3.1, -0.3, 1.6], "range": [3.8, 3.2, 2.7], "range_without_RPBE": [3.8, 3.2, 2.7]}}, "from_the_gas": {"about": "Of an ideal gas that is trapped at every collision, and then either leaves or takes this step, on 15 sites a nm².", "collisions_per_site_and_s_at_10_Pa": [15000.0, 13000.0, 12000.0], "log10_chance_per_collision": {"rev-vdW-DF2": [-14.3, -12.2, -10.7], "r²SCAN+rVV10": [-14.6, -12.4, -10.9], "optB88-vdW": [-14.6, -12.5, -10.9], "RPBE": [-20.5, -17.3, -15.1], "range": [6.2, 5.1, 4.4], "range_without_RPBE": [0.3, 0.3, 0.2]}}}, "in_rev-vdW-DF2": {"apart": {"C2H6*": "no bond to the slab", "C2H5*": "C to 1 Al", "H*": "H to 1 Al"}, "along_the_path": {"before": {"eV_against_the_top_on_the_structures_mesh": -1.38, "parting_C1–H4_Å": 1.1, "bonded": "no bond to the slab"}, "top": {"eV_against_the_top_on_the_structures_mesh": 0.0, "parting_C1–H4_Å": 1.53, "bonded": "C to 1 Al; H to 1 Al"}, "after": {"eV_against_the_top_on_the_structures_mesh": -1.24, "parting_C1–H4_Å": 2.71, "bonded": "C to 1 Al; H to 1 Ru"}}, "at_the_top": {"bonds_to_the_slab_Å": {"C1–Al(s)": [2.24], "H4–Al(s)": [1.76]}, "own_bonds_Å": {"C1–H2": 1.11, "C1–H3": 1.1, "C1–C5": 1.52, "C5–H6": 1.12, "C5–H7": 1.1, "C5–H8": 1.1}, "bader_charge_e": -0.63, "bader_charges_e": {"C1": -0.41, "H2": -0.0, "H3": -0.01, "H4": -0.15, "C5": 0.02, "H6": -0.07, "H7": -0.01, "H8": 0.0}, "work_function_eV": {"clean": 3.36, "with_it": 3.23}, "largest_move_of_a_slab_atom_Å": 0.15, "wavenumbers_cm-1": "1336i 72 90 142 201 219 325 619 751 864 970 1015 1105 1187 1351 1366 1409 1438 1507 2769 2884 2943 2953 3000", "structure_Å": "C1 0.00 0.00 2.25; H2 1.08 0.01 2.50; H3 -0.38 -0.97 2.61; H4 -0.81 -0.17 0.97; C5 -0.71 1.17 2.90; H6 -1.71 1.34 2.43; H7 -0.15 2.11 2.79; H8 -0.91 1.01 3.97; Al(s) 0.69 0.17 0.13"}}, "notes": ["No barrier was sought between the gas and its adsorbed state."], "run_times": ["a search for a fragment's poses with the learned potential PET-MAD (92 atoms): 190 s on 16 vCPUs (AMD EPYC).", "a search for a step's saddles with the learned potential PET-MAD (92 atoms): 748 s on 16 vCPUs (AMD EPYC).", "rev-vdW-DF2 search for a saddle and its ends in our DFT code, with the learned potential PET-MAD choosing the steps (92 atoms): 769 s on 16 vCPUs (AMD EPYC).", "rev-vdW-DF2 relaxation of a slab in our DFT code (84 atoms): 28 s on 16 vCPUs (AMD EPYC).", "rev-vdW-DF2 single point on a slab in our DFT code, with a search for lower electronic states, 3 runs (84 to 92 atoms): 16 to 273 s each on 16 vCPUs (AMD EPYC).", "r²SCAN+rVV10 single point on a slab in our DFT code, with a search for lower electronic states, 2 runs (84 to 92 atoms): 105 to 159 s each on 16 vCPUs (AMD EPYC).", "optB88-vdW single point on a slab in our DFT code, with a search for lower electronic states, 2 runs (84 to 92 atoms): 30 to 55 s each on 16 vCPUs (AMD EPYC).", "RPBE single point on a slab in our DFT code, with a search for lower electronic states, 2 runs (84 to 92 atoms): 25 to 54 s each on 16 vCPUs (AMD EPYC).", "searches for saddles and their ends with a learned potential, and not DFT (92 atoms): 14 s on one shared H100.", "rev-vdW-DF2 force constants of an adsorbate by finite differences in our DFT code, 2 runs (92 atoms): 436 to 492 s each on 16 vCPUs (AMD EPYC)."]}